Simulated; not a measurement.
{"formula": "Mn2Pd4Cu3", "space_group": "C2/m", "property": "electric field gradients and quadrupole couplings", "method": {"name": "r²SCAN", "program": "our DFT code", "known_error": "In our tests on 74 crystals, none a known magnet or with a U, 83 quadrupole couplings lay typically 10% from the measured ones, but small ones can be far off, and in four salts with nearly degenerate d orbitals Fe's Mössbauer splittings were mostly 1.6 to 3 times too large."}, "notes": ["The gradients are for atoms at rest. Vzz is the tensor's principal value of largest size. A coupling is the size of eQVzz/h, for the isotope's tabulated quadrupole moment Q (Stone, IAEA, INDC(NDS)-0833, 2021). A site's number counts its element's sites in the structure's order.", "The gradients are those of the magnetic state, whose order, uneven filling of the orbitals or slight distortion can give a site a gradient or an asymmetry that the structure's symmetry forbids. Where it makes a site's atoms differ, the largest is given. An NQR line leaves out the hyperfine field of that order, which would split it.", "The remaining notes are on the crystal's structure and ground state.", "r²SCAN can give a metal moments that are too large, or that the real one lacks, and can choose the wrong order."], "caution": "Some of these results are doubtful; see the notes after them.", "structure": {"cell": {"a": 8.292, "b": 3.879, "c": 8.019, "beta": 106.29}, "sites": [["Mn", "4i", 0.3257, 0, 0.7758], ["Pd", "4i", 0.0137, 0, 0.3374], ["Pd", "4i", 0.3372, 0, 0.1133], ["Cu", "2a", 0, 0, 0], ["Cu", "4i", 0.3396, 0, 0.449]], "relaxed_in": "r²SCAN", "starting_structure": "a calculated one from the Alexandria database"}, "values": {"sites": {"Mn": {"Vzz_1e21_V_per_m2": 1.67, "asymmetry": 0.77, "isotope": "55Mn", "quadrupole_coupling_size_MHz": 13.3, "highest_NQR_line_MHz": 3.66}, "Pd1": {"Vzz_1e21_V_per_m2": 2.6, "asymmetry": 0.87, "isotope": "105Pd", "quadrupole_coupling_size_MHz": 41.4, "highest_NQR_line_MHz": 11.2}, "Pd2": {"Vzz_1e21_V_per_m2": 5.01, "asymmetry": 0.02, "isotope": "105Pd", "quadrupole_coupling_size_MHz": 79.9, "highest_NQR_line_MHz": 24.0}, "Cu1": {"Vzz_1e21_V_per_m2": -2.34, "asymmetry": 0.14, "Vzz_axis": "at 47° to its shortest bond (to Pd)", "isotope": "63Cu", "quadrupole_coupling_size_MHz": 12.5, "highest_NQR_line_MHz": 6.25}, "Cu2": {"Vzz_1e21_V_per_m2": 1.08, "asymmetry": 0.6, "Vzz_axis": "at 76° to its shortest bond (to Cu)", "isotope": "63Cu", "quadrupole_coupling_size_MHz": 5.77, "highest_NQR_line_MHz": 3.05}}}, "ground_state": {"method": "r²SCAN", "program": "our DFT code", "energy_above_hull_meV_per_atom": 29, "magnetic_order": "antiferromagnetic"}, "notes_on_the_results": {"notes": ["By Löwdin's projections, Cu1's d orbitals hold 9.78 electrons, and dxy + dx²−y² − (dxz + dyz)/2 − dz² is −0.01, with z along the axis of Vzz; Cu2's d orbitals hold 9.79 electrons, and dxy + dx²−y² − (dxz + dyz)/2 − dz² is +0.01, with z along the axis of Vzz. These counts move charge from anions to cations, so they compare only between sites with like neighbours, and to about 0.03 electron. A positive imbalance makes Vzz more positive, but uneven p orbitals, which aren't counted, often outweigh it.", "The gradient at Pd1 and Pd2 is what is left of large parts that cancel. In our repeats of gradients over 0.3 × 10²¹ V/m² that passed our other checks, our DFT code's and VASP's sizes differed by over a quarter at 3 of 36 sites of Pd and 12 of 55 of Pt.", "At Mn, Pd1 and Pd2, a coarser mesh of k-points may change the gradient by up to a quarter, or by 0.04 × 10²¹ V/m² where it is small.", "Where the asymmetry is near 1, Vzz's sign and axis say little."]}, "run_times": {"this_property": ["Our DFT code, r²SCAN single point with electric field gradients, 2 runs (18 atoms, spin-polarised): 79 s (405 k-points) and 1.8 min (768 k-points) on 16 vCPUs.", "Our DFT code, r²SCAN single point (18 atoms, 405 k-points, spin-polarised): 78 s on 16 vCPUs (AMD EPYC).", "Together these used 70 vCPU-minutes."]}}